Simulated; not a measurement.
{"formula": "CeTl2Sn", "space_group": "P4/mmm", "property": "relaxed structure and formation energy", "method": {"name": "r²SCAN", "program": "our DFT code", "known_error": "On alloys and other crystals with few anions or none in our tests, it missed measured formation enthalpies by 0.05 eV per atom and volumes by 1.5% on average. Its competing phases and elements may have used any of our builds. Put on one zero, their energies agreed within 0.13 meV per atom in nine of ten, but about one magnetic run in fifty ended in another state."}, "notes": ["A learned potential took the relaxation's first steps, and DFT finished it. No distortion of lower symmetry was looked for, except any that an order of spins or orbitals brings, so the crystal may be unstable against one.", "The values with spin–orbit coupling rest on a further run, with no atom moved and the spins started along c. All the others leave it out. In our tests on six compounds, our DFT code and VASP differed by 0.01 eV per atom on average in the coupling's effect on the formation energy.", "The hull is built from a list of measured and predicted phases of these elements, in the same method. Most of those were relaxed by a learned potential and then loosely by DFT, which in a few left the potential's cell as it was.", "Without spin–orbit coupling, which lowers free atoms of Tl, Pb, Bi and Po, the cohesive energy is too high.", "The states at the Fermi level are averaged over about 0.1 eV.", "The formation energy is relative to fcc Ce, hcp Tl and grey Sn.", "Our list of phases has no other structure of this formula, so none was compared.", "r²SCAN leaves the 4f electron of trivalent Ce at the Fermi level, which can make an insulator a metal. A partly filled 4f shell has several states in r²SCAN, and a calculation can end in one that is up to 0.1 eV per atom above the lowest. r²SCAN puts grey tin, the reference for Sn, about 0.1 eV per atom too far below white tin, the metal (against the real difference in Mehl et al., arXiv:2010.07168). So a metal's formation energy can be about 0.1 eV too high for each Sn atom, as our fit to measured intermetallics also finds, with a wide scatter. That changes its energy above the hull only where elemental Sn is a competing phase.", "r²SCAN can give a metal moments that are too large, or that the real one lacks, and can choose the wrong order.", "The moment on Ce is the spin alone, without the orbital moment, which opposes the spin and is usually larger."], "caution": "Some of these results are doubtful; see the notes after them.", "values": {"formation_energy_eV_per_atom": -0.444, "energy_above_hull_meV_per_atom": 0, "cohesive_energy_eV_per_atom": 3.29, "band_gap_eV": 0.0, "states_at_fermi_level_per_eV_per_atom": 0.7, "unenhanced_sommerfeld_coefficient_mJ_per_K2_per_mol_of_atoms": 1.64, "density_g_per_cm3": 10.04, "volume_Å3_per_atom": 27.61, "magnetic_order": "antiferromagnetic", "kind_of_order_is_decided_in_this_method": true, "net_moment_μB_per_formula_unit": 0.0, "formation_energy_with_spin_orbit_eV_per_atom": -0.466, "band_gap_with_spin_orbit_eV": 0.0, "states_at_fermi_level_with_spin_orbit_per_eV_per_atom": 0.78, "dimensions_of_bonding": 3, "is_polar": false, "nearest_neighbours_Å": {"Ce–Sn": 3.35, "Tl–Tl": 3.35}, "neighbours": {"Ce": "4 Sn at 3.35 Å and 8 Tl at 3.41 Å [cuboctahedron]", "Tl": "4 Tl at 3.35 Å, 4 Ce at 3.41 Å and 4 Sn at 3.41 Å [cuboctahedron]", "Sn": "4 Ce at 3.35 Å and 8 Tl at 3.41 Å [cuboctahedron]"}, "lowest_mixture_of_other_formulas": [{"formula": "Ce2Tl5Sn", "space_group": "Pbam", "share_of_atoms": 0.5, "formation_energy_eV_per_atom": -0.412, "structure_is_by_analogy": true}, {"formula": "Ce2Tl3Sn3", "space_group": "Pmmm", "share_of_atoms": 0.5, "formation_energy_eV_per_atom": -0.472, "structure_is_from": "the Materials Project"}], "energy_above_that_mixture_meV_per_atom": -2}, "structure": {"cell": {"a": 4.743, "c": 4.91}, "sites": [["Ce", "1a", 0, 0, 0], ["Tl", "2e", 0, 0.5, 0.5], ["Sn", "1c", 0.5, 0.5, 0]], "relaxed_in": "r²SCAN", "before_relaxation": {"source": "a calculated one from the Open Quantum Materials Database", "space_group": "P4/mmm", "cell": {"a": 4.751, "c": 5.004}, "sites": [["Ce", "1a", 0, 0, 0], ["Tl", "2e", 0, 0.5, 0.5], ["Sn", "1c", 0.5, 0.5, 0]]}}, "notes_on_the_results": {"notes": ["The relaxed crystal is itself among the listed phases, one from OQMD.", "In its magnetic order, a distortion strains the crystal by up to 0.9%, which is averaged out in the structure that is given."]}, "run_times": {"relaxation_and_ground_state": ["The learned potential PET-MAD, first guess at the structure, which DFT may not use (4 atoms): 9 s on 4 vCPUs (AMD EPYC).", "Our DFT code, r²SCAN single point, 5 runs (spin-polarised): from 18 s (4 atoms, 5×5×5 k-mesh) to 49 s (8 atoms, 144 k-points, light settings) on 4 vCPUs (Intel Xeon), summing to 2.5 min.", "Our DFT code, r²SCAN relaxation (4 atoms, 320 k-points, spin-polarised, 5 steps): 55 s on 4 vCPUs (Intel Xeon).", "Our DFT code, r²SCAN relaxation (4 atoms, 1,800 k-points, spin-polarised, 5 steps): 67 s on 16 vCPUs (Intel Xeon).", "Our DFT code, r²SCAN single point, 4 runs (light settings): from 4 s (4 atoms, 288 k-points) to 15 s (8 atoms, 144 k-points, spin-polarised) on 4 vCPUs (Intel Xeon), summing to 39 s.", "Our DFT code, r²SCAN single point, 2 runs (8 atoms, 432 k-points, spin-polarised): 8 to 15 s each on 16 vCPUs.", "Our DFT code, r²SCAN relaxation, 2 runs (8 atoms, spin-polarised, 4 steps): 16 s (432 k-points) and 18 s (160 k-points) on 16 vCPUs (Intel Xeon).", "Our DFT code, r²SCAN single point with band energies (8 atoms, 432 k-points, bands at 182 k-points, spin-polarised): 30 s on 16 vCPUs (Intel Xeon).", "Our DFT code, r²SCAN single point with density of states (8 atoms, 90 k-points, 720-point k-mesh for the density of states, spin-polarised): 17 s on 16 vCPUs (Intel Xeon).", "Our DFT code, r²SCAN+SOC single point with density of states (8 atoms, 90 k-points, 720-point k-mesh for the density of states): 47 s on 16 vCPUs (Intel Xeon).", "Together these used 75 vCPU-minutes."]}}